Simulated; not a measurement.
{"material": "I4₁md NbAs(001) on Pm-3m YB₆(111)", "family": "joints between two conductors", "design": {"substrate": "YB6", "film": "NbAs", "fit": 1}, "method": "One abrupt interface between two stoichiometric slabs in vacuum, at 0 K, with the film strained to the substrate. Indices are on the axes of each space group's standard setting. Each crystal was relaxed beforehand in r²SCAN+rVV10 in VASP. The learned potential PET-MAD ranked its faces and endings, and with D3 chose the arrangement, and but for magnetic metals and some other magnets set the film's thinning and inner displacements and each slab's far face, which DFT holds as they are. On earlier builds of our DFT code (PAW, 480 eV, dipole correction), r²SCAN+rVV10 first relaxed up to 6 Å on each side of the interface, and the same atoms of each slab alone, for up to three pairs of endings. The reported pair is the one that then had the highest work of separation less the cost of its two cuts, which is the potential's less what the bare slabs gain in DFT. The (001) of NbAs is cut with its metal outermost. Wherever its bare slab's outer plane isn't yet wholly of As, the method starts that slab again with its outer bilayer slid and turned over, so that each Nb lies over an atom of As in the next bilayer, and each As over one of Nb. The film is then joined to the substrate again. PET-MAD, with D3, tries 48 placings of the two relaxed slabs as rigid bodies, and r²SCAN+rVV10 relaxes the best. That cell ends 0.55 J/m² above the first, so the first is reported. In the reported joined cell, NbAs's outer plane is still wholly of Nb. The other bare slab is the search's own, and may not be its lowest.", "check_against_measurements": {"summary": "The works were compared with published values for 30 pairs. The 6 pairs of solid elements, whose values rest on estimated surface energies, were 0.27 J/m² off (root mean square), but the 24 of a metal on a carbide, nitride or boride, mostly measured as liquid drops and then raised by 28% (the median by which the solid metals' calculated surface energies exceed their liquids' measured surface tensions), were 1.3 J/m² too high on average, and their differences hardly beat predicting none (1.15 against 1.26 J/m²). The work functions of 41 faces, nearly all of elements, were 0.31 eV off, and 0.11 eV too low on average. Works between other compounds, and the distance, are unchecked. About a fifth of the library was added after this comparison: most of its magnets, ordered alloys and semimetals, every crystal of over 24 atoms, and those with Pr, Nd or a noble gas.", "properties": {"work of separation": {"bar": "missed, with an error in a change of 1.18 J/m², against a bar of 0.45 and 1.44 for predicting no change", "least_change_taken_as_resolved": "1.45 J/m²"}, "contact potential": {"bar": "missed, with an error in a change of 0.41 eV, against a bar of 0.30 and 0.82 for predicting no change", "least_change_taken_as_resolved": "0.45 eV"}}}, "warnings": ["Nothing tests how far the two crystals would react in time, or whether this interface could be grown. Other faces, endings or oxygen contents can give very different values."], "caution": "Some of these results are doubtful; see the notes after them.", "substrate": {"formula": "YB6", "space_group": "Pm-3m", "lattice_lengths_A": [4.086, 4.086, 4.086], "face": "(111)", "cells_in_the_ending": 1, "outer_planes_before_relaxing": "B₃, Y at 0.5 Å, B₃ at 0.9 Å, B₃ at 2.4 Å", "on_the_relaxed_bare_face": "each element's outermost atom lies at a depth of 0.0 Å for B and 0.6 Å for Y", "bare_work_function_eV": 4.26}, "film": {"formula": "NbAs", "space_group": "I4_1md", "lattice_lengths_A": [3.454, 3.454, 11.718], "face": "(001)", "cells_in_the_ending": 1, "outer_planes_before_relaxing": "Nb, As at 1.0 Å, Nb at 2.9 Å", "on_the_relaxed_bare_face": "each element's outermost atom lies at a depth of 0.0 Å for As and 1.0 Å for Nb", "note": "The lattice lengths are the unstrained crystal's, and the bare levels the strained film's.", "bare_work_function_eV": 4.48}, "fit": "12 cells of NbAs(001) on 5 of YB₆(111), with [1-10] along [1-21], in 144.6 Å² and 271 atoms; the film is strained by +2.5% and −1.4% in the plane and −0.3% along its normal", "values": {"work_of_separation_J_per_m2": 1.36, "shortest_distance_across_A": 2.2, "contact_potential_eV": 0.22}, "standard_errors": {}, "definitions": {"work_of_separation_J_per_m2": "The energy to part the interface into two relaxed slabs, with the film still strained.", "shortest_distance_across_A": "The shortest distance between an atom of the substrate and one of the film.", "contact_potential_eV": "The film's work function less the substrate's, on the bare faces that join."}, "search": ["the learned potential PET-MAD, with D3's dispersion, relaxed 32 placings, and has a work of separation of 3.36 J/m² for this one, against its own bare slabs", "YB₆ ends, before relaxing and in one cell of its face, in B₃, Y at 0.5 Å, B₃ at 0.9 Å, B₃ at 2.4 Å", "NbAs ends, before relaxing and in one cell of its face, in Nb, As at 1.0 Å, Nb at 2.9 Å"], "other_endings": [], "bonding": "shortest distance across 2.20 Å (Nb–B, the film's atom first); contacts within 1.17 times their covalent radii and 0.7 Å of both atoms' shortest: Nb–B 22.1 per nm² at 2.20–2.85 Å, Nb–Y 1.4 per nm² at 2.99–3.19 Å, As–Y 2.1 per nm² at 3.37–3.60 Å", "structure": {"cell_A": [[0.0, 10.008, 0.0], [-14.446, -5.004, 0.0], [0.0, 0.0, 35.84]], "symbols": "B B B Y B B B B B B Y B B B B B B Y B B B B B B Y B B B B B B Y B B B B B B Y B B B B B B Y B B B B B B Y B B B B B B Y B B B B B B Y B B B B B B Y B B B B B B Y B B B B B B Y B B B B B B Y B B B B B B Y B B B B B B Y B B B B B B Y B B B B B B Y B B B B B B Y B B B B B B Y B B B B B B Y B B B B B B Y B B B B B B Y B B B B B B Y B B B B B B Y B B B As Nb As Nb As Nb As Nb As Nb As Nb As Nb As Nb As Nb As Nb As Nb As Nb As Nb As Nb As Nb As Nb As Nb As Nb As Nb As Nb As Nb As Nb As Nb As Nb As Nb As Nb As Nb As Nb As Nb As Nb As Nb As Nb As Nb As Nb As Nb As Nb As Nb As Nb As Nb As Nb As Nb As Nb As Nb As Nb As Nb As Nb As Nb As Nb", "substrate_atoms": 175, "positions_from_the_learned_potential_A": [[-6.58, 0.46, 7.11], [-8.66, 4.08, 7.1], [-10.75, 0.46, 7.1], [-11.57, 3.34, 7.69], [-7.81, 1.17, 7.83], [-8.66, 2.65, 7.83], [-9.52, 1.18, 7.83], [-9.53, 2.16, 9.28], [-8.67, 0.67, 9.28], [-7.81, 2.16, 9.29], [-11.55, 0.0, 9.78], [-10.68, 2.83, 10.22], [-11.56, 4.35, 10.22], [-12.44, 2.83, 10.22], [-12.42, 3.84, 11.63], [-11.56, 2.33, 11.63], [-10.69, 3.84, 11.63], [-8.67, 1.67, 12.09], [-13.55, 4.51, 12.59], [-11.57, 1.0, 12.54], [-9.57, 4.51, 12.58], [-6.64, 0.46, 13.91], [-8.67, 3.98, 13.96], [-10.68, 0.54, 13.93], [-11.68, 3.52, 14.69], [-7.77, 1.09, 14.85], [-8.6, 2.61, 14.85], [-9.49, 1.15, 14.85], [-9.47, 2.14, 16.26], [-8.65, 0.54, 16.29], [-7.74, 2.08, 16.28], [-11.4, 0.25, 16.5], [-10.58, 2.97, 17.06], [-11.55, 4.36, 17.26], [-12.18, 2.74, 17.36], [-0.8, 0.46, 7.11], [-2.88, 4.08, 7.1], [-4.97, 0.46, 7.1], [-5.79, 3.34, 7.69], [-2.03, 1.17, 7.83], [-2.89, 2.65, 7.83], [-3.74, 1.18, 7.83], [-3.75, 2.16, 9.28], [-2.89, 0.67, 9.28], [-2.03, 2.16, 9.29], [-5.78, 0.0, 9.78], [-4.9, 2.83, 10.22], [-5.78, 4.35, 10.22], [-6.66, 2.83, 10.22], [-6.64, 3.84, 11.63], [-5.78, 2.33, 11.63], [-4.91, 3.84, 11.63], [-2.89, 1.67, 12.09], [-7.83, 4.5, 12.54], [-5.78, 0.99, 12.52], [-3.73, 4.51, 12.54], [-0.88, 0.54, 13.92], [-2.89, 3.98, 13.96], [-4.91, 0.46, 13.9], [-5.77, 3.22, 14.55], [-2.06, 1.15, 14.84], [-2.96, 2.61, 14.84], [-3.78, 1.09, 14.84], [-3.82, 2.07, 16.28], [-2.91, 0.54, 16.28], [-2.09, 2.14, 16.26], [-5.77, 0.14, 16.48], [-4.94, 2.76, 17.2], [-5.76, 4.24, 17.02], [-6.61, 2.77, 17.2], [-3.69, 5.46, 7.11], [-5.77, -0.93, 7.1], [-7.86, 5.46, 7.1], [-8.68, -1.67, 7.69], [-4.92, 6.18, 7.83], [-5.78, 7.66, 7.83], [-6.63, 6.18, 7.83], [-6.64, 7.17, 9.28], [-5.78, 5.68, 9.28], [-4.92, 7.17, 9.29], [-8.67, 5.01, 9.78], [-7.79, -2.17, 10.22], [-8.67, -0.66, 10.22], [-9.55, -2.18, 10.22], [-9.53, -1.17, 11.63], [-8.67, -2.67, 11.63], [-7.8, -1.17, 11.63], [-5.78, 6.67, 12.09], [-10.71, -0.51, 12.57], [-8.71, 6.01, 12.57], [-6.64, -0.51, 12.51], [-3.73, 5.5, 13.94], [-5.78, -1.03, 13.91], [-7.82, 5.5, 13.94], [-8.61, -1.79, 14.76], [-4.91, 6.17, 14.81], [-5.78, 7.65, 14.84], [-6.64, 6.16, 14.81], [-6.61, 7.13, 16.27], [-5.77, 5.61, 16.18], [-4.93, 7.13, 16.27], [-8.52, 4.76, 16.63], [-7.66, -2.25, 17.33], [-8.68, -0.74, 17.36], [-9.31, -2.38, 17.42], [-9.47, 5.46, 7.11], [-11.55, -0.93, 7.1], [-13.64, -4.54, 7.1], [-0.01, 3.34, 7.69], [-10.7, 6.18, 7.83], [-11.55, -2.35, 7.83], [-12.41, -3.83, 7.83], [-12.42, -2.84, 9.28], [-11.56, 5.68, 9.28], [-10.7, -2.84, 9.29], [-14.44, -5.0, 9.78], [-13.57, -2.17, 10.22], [-0.0, 4.35, 10.22], [-0.88, 2.83, 10.22], [-0.87, 3.84, 11.63], [-14.45, -2.67, 11.63], [-13.58, -1.17, 11.63], [-11.56, -3.34, 12.09], [-1.99, 4.51, 12.57], [-14.43, -4.0, 12.54], [-12.45, -0.49, 12.59], [-9.57, 5.52, 14.02], [-11.56, -0.95, 14.03], [-13.57, -4.41, 13.98], [-14.31, -1.49, 14.7], [-10.71, 6.24, 15.0], [-11.54, -2.23, 15.06], [-12.45, -3.71, 14.97], [-12.45, -2.75, 16.53], [-11.65, 5.73, 16.4], [-10.66, -2.79, 16.51], [-0.16, 0.23, 16.49], [-13.84, -2.26, 17.35], [-0.03, 4.36, 17.26], [-1.0, 2.96, 17.08], [-12.36, 0.46, 7.11], [-14.44, 4.08, 7.1], [-2.08, 5.46, 7.1], [-2.9, 8.34, 7.69], [-13.59, 1.17, 7.83], [-14.44, 2.65, 7.83], [-0.85, 6.18, 7.83], [-0.86, 7.17, 9.28], [-0.0, 5.68, 9.28], [-13.58, 2.16, 9.29], [-2.89, 5.01, 9.78], [-2.01, 7.83, 10.22], [-2.89, -0.66, 10.22], [-3.77, 7.83, 10.22], [-3.76, -1.17, 11.63], [-2.89, 7.34, 11.63], [-2.02, 8.84, 11.63], [0.0, 6.67, 12.09], [-4.92, -0.51, 12.51], [-2.85, 6.0, 12.56], [-0.85, 9.5, 12.56], [-12.43, 0.59, 13.98], [-14.44, 4.05, 14.02], [-1.99, 5.51, 14.01], [-2.93, 8.21, 14.76], [-13.55, 1.29, 14.98], [-0.02, 7.77, 15.05], [-0.85, 6.24, 14.99], [-0.91, 7.22, 16.48], [-14.37, 0.72, 16.41], [-13.57, 2.26, 16.54], [-3.01, 4.76, 16.62], [-2.24, 7.65, 17.41], [-2.88, -0.73, 17.37], [-3.89, 7.77, 17.34], [-9.38, 2.47, 28.74], [-9.38, -0.03, 27.82], [-8.18, 1.21, 25.82], [-10.58, 1.21, 24.86], [-9.35, -0.01, 22.92], [-9.39, 2.46, 21.92], [-8.24, 3.78, 19.93], [-10.72, 3.67, 19.22], [-2.16, 4.97, 28.74], [-2.16, 2.47, 27.82], [-0.95, 3.71, 25.82], [-3.36, 3.71, 24.86], [-2.16, 2.47, 22.89], [-2.17, 4.96, 21.98], [-0.95, 6.2, 20.07], [-3.35, 6.39, 19.26], [-14.2, 2.47, 28.74], [-14.2, -0.03, 27.82], [-12.99, 1.21, 25.82], [-0.95, 6.22, 24.86], [-14.19, -0.07, 22.9], [-14.2, 2.44, 22.01], [-13.12, 3.7, 20.05], [-1.09, 8.66, 19.12], [-11.79, 4.97, 28.74], [-11.79, 2.47, 27.82], [-10.58, 3.71, 25.82], [-12.99, 3.71, 24.86], [-11.78, 2.45, 22.91], [-11.81, 4.94, 21.98], [-10.62, 6.2, 20.07], [-12.89, -3.83, 18.94], [-9.38, -2.53, 28.74], [-9.38, 4.97, 27.82], [-8.18, 6.22, 25.82], [-10.58, 6.22, 24.86], [-9.4, 4.95, 22.91], [-9.39, -2.51, 21.98], [-8.16, -1.15, 20.09], [-10.47, -1.35, 19.1], [-6.98, 4.97, 28.74], [-6.97, 2.47, 27.82], [-5.77, 3.71, 25.82], [-8.18, 3.71, 24.86], [-6.97, 2.48, 22.89], [-7.0, 4.97, 21.96], [-5.78, 6.18, 20.02], [-8.22, 6.41, 19.26], [-4.57, 7.47, 28.74], [-4.57, 4.97, 27.82], [-3.36, 6.22, 25.82], [-5.77, 6.22, 24.86], [-4.58, 4.95, 22.9], [-4.57, 7.48, 21.97], [-3.44, -1.13, 20.07], [-5.81, -1.43, 19.02], [-2.16, -0.03, 28.74], [-2.16, 7.48, 27.82], [-0.95, 8.72, 25.82], [-3.36, 8.72, 24.86], [-2.17, 7.48, 22.91], [-2.14, -0.01, 21.96], [-0.93, 1.15, 19.91], [-3.36, 1.24, 18.68], [-14.2, -2.53, 28.74], [-14.2, 4.97, 27.82], [-12.99, -3.79, 25.82], [-0.95, 1.21, 24.86], [-14.21, 4.95, 22.92], [-14.19, -2.58, 21.94], [-12.88, -1.34, 20.03], [-0.84, 3.68, 19.22], [-11.79, -0.03, 28.74], [-11.79, -2.53, 27.82], [-10.58, -1.29, 25.82], [-12.99, -1.29, 24.86], [-11.8, -2.55, 22.92], [-11.75, -0.04, 21.97], [-10.6, 1.16, 19.92], [-13.09, 1.18, 19.0], [-6.98, -0.03, 28.74], [-6.97, 7.48, 27.82], [-5.77, -1.29, 25.82], [-8.18, -1.29, 24.86], [-6.98, 7.48, 22.91], [-6.93, 0.0, 21.97], [-5.77, 1.11, 19.86], [-8.18, 1.25, 18.69], [-4.57, 2.47, 28.74], [-4.57, -0.03, 27.82], [-3.36, 1.21, 25.82], [-5.77, 1.21, 24.86], [-4.54, -0.01, 22.92], [-4.57, 2.46, 21.88], [-3.31, 3.77, 19.92], [-5.79, 3.68, 19.16]], "relaxed_positions_A": [[-6.58, 0.46, 7.11], [-8.66, 4.08, 7.1], [-10.75, 0.46, 7.1], [-11.57, 3.34, 7.69], [-7.81, 1.17, 7.83], [-8.66, 2.65, 7.83], [-9.52, 1.18, 7.83], [-9.53, 2.16, 9.28], [-8.67, 0.67, 9.28], [-7.81, 2.16, 9.29], [-11.55, 0.0, 9.78], [-10.68, 2.83, 10.22], [-11.56, 4.35, 10.22], [-12.44, 2.83, 10.22], [-12.42, 3.84, 11.63], [-11.56, 2.33, 11.63], [-10.69, 3.84, 11.63], [-8.67, 1.67, 12.09], [-13.55, 4.51, 12.61], [-11.57, 1.0, 12.57], [-9.58, 4.51, 12.61], [-6.65, 0.44, 13.95], [-8.67, 3.99, 14.0], [-10.68, 0.54, 13.97], [-11.65, 3.49, 14.81], [-7.78, 1.08, 14.91], [-8.59, 2.62, 14.9], [-9.5, 1.16, 14.9], [-9.47, 2.19, 16.32], [-8.65, 0.56, 16.35], [-7.72, 2.08, 16.34], [-11.41, 0.29, 16.58], [-10.59, 2.98, 17.16], [-11.62, 4.37, 17.38], [-12.21, 2.77, 17.42], [-0.8, 0.46, 7.11], [-2.88, 4.08, 7.1], [-4.97, 0.46, 7.1], [-5.79, 3.34, 7.69], [-2.03, 1.17, 7.83], [-2.89, 2.65, 7.83], [-3.74, 1.18, 7.83], [-3.75, 2.16, 9.28], [-2.89, 0.67, 9.28], [-2.03, 2.16, 9.29], [-5.78, 0.0, 9.78], [-4.9, 2.83, 10.22], [-5.78, 4.35, 10.22], [-6.66, 2.83, 10.22], [-6.64, 3.84, 11.63], [-5.78, 2.33, 11.63], [-4.91, 3.84, 11.63], [-2.89, 1.67, 12.09], [-7.83, 4.5, 12.57], [-5.78, 0.99, 12.55], [-3.73, 4.5, 12.56], [-0.87, 0.53, 13.96], [-2.89, 3.98, 13.99], [-4.92, 0.44, 13.95], [-5.76, 3.21, 14.68], [-2.06, 1.14, 14.89], [-2.97, 2.6, 14.89], [-3.78, 1.07, 14.9], [-3.82, 2.06, 16.34], [-2.91, 0.54, 16.34], [-2.08, 2.15, 16.29], [-5.8, 0.05, 16.53], [-4.92, 2.72, 17.33], [-5.75, 4.22, 17.15], [-6.6, 2.73, 17.32], [-3.69, 5.46, 7.11], [-5.77, -0.93, 7.1], [-7.86, 5.46, 7.1], [-8.68, -1.67, 7.69], [-4.92, 6.18, 7.83], [-5.78, 7.66, 7.83], [-6.63, 6.18, 7.83], [-6.64, 7.17, 9.28], [-5.78, 5.68, 9.28], [-4.92, 7.17, 9.29], [-8.67, 5.01, 9.78], [-7.79, -2.17, 10.22], [-8.67, -0.66, 10.22], [-9.55, -2.18, 10.22], [-9.53, -1.17, 11.63], [-8.67, -2.67, 11.63], [-7.8, -1.17, 11.63], [-5.78, 6.67, 12.09], [-10.7, -0.51, 12.59], [-8.71, 6.01, 12.59], [-6.64, -0.52, 12.53], [-3.73, 5.49, 13.98], [-5.78, -1.05, 13.93], [-7.81, 5.49, 13.97], [-8.62, -1.72, 14.81], [-4.9, 6.15, 14.87], [-5.78, 7.64, 14.88], [-6.62, 6.13, 14.86], [-6.63, 7.13, 16.31], [-5.76, 5.61, 16.28], [-4.93, 7.14, 16.33], [-8.46, 4.69, 16.74], [-7.65, -2.19, 17.39], [-8.63, -0.73, 17.4], [-9.32, -2.33, 17.52], [-9.47, 5.46, 7.11], [-11.55, -0.93, 7.1], [-13.64, -4.54, 7.1], [-0.01, 3.34, 7.69], [-10.7, 6.18, 7.83], [-11.55, -2.35, 7.83], [-12.41, -3.83, 7.83], [-12.42, -2.84, 9.28], [-11.56, 5.68, 9.28], [-10.7, -2.84, 9.29], [-14.44, -5.0, 9.78], [-13.57, -2.17, 10.22], [-0.0, 4.35, 10.22], [-0.88, 2.83, 10.22], [-0.87, 3.84, 11.63], [-14.45, -2.67, 11.63], [-13.58, -1.17, 11.63], [-11.56, -3.34, 12.09], [-1.99, 4.51, 12.6], [-14.43, -4.0, 12.56], [-12.45, -0.5, 12.61], [-9.56, 5.52, 14.07], [-11.56, -0.96, 14.06], [-13.57, -4.43, 14.02], [-14.36, -1.53, 14.79], [-10.69, 6.23, 15.09], [-11.54, -2.23, 15.12], [-12.44, -3.73, 15.04], [-12.46, -2.76, 16.58], [-11.65, 5.72, 16.48], [-10.67, -2.78, 16.58], [-0.16, 0.25, 16.54], [-13.82, -2.25, 17.45], [0.02, 4.35, 17.31], [-0.99, 2.96, 17.15], [-12.36, 0.46, 7.11], [-14.44, 4.08, 7.1], [-2.08, 5.46, 7.1], [-2.9, 8.34, 7.69], [-13.59, 1.17, 7.83], [-14.44, 2.65, 7.83], [-0.85, 6.18, 7.83], [-0.86, 7.17, 9.28], [-0.0, 5.68, 9.28], [-13.58, 2.16, 9.29], [-2.89, 5.01, 9.78], [-2.01, 7.83, 10.22], [-2.89, -0.66, 10.22], [-3.77, 7.83, 10.22], [-3.76, -1.17, 11.63], [-2.89, 7.34, 11.63], [-2.02, 8.84, 11.63], [0.0, 6.67, 12.09], [-4.92, -0.52, 12.53], [-2.85, 6.01, 12.59], [-0.84, 9.5, 12.58], [-12.43, 0.58, 14.02], [-14.44, 4.04, 14.05], [-1.99, 5.51, 14.05], [-2.93, 8.26, 14.83], [-13.56, 1.28, 15.03], [-0.01, 7.77, 15.1], [-0.86, 6.22, 15.05], [-0.92, 7.21, 16.54], [-14.37, 0.71, 16.45], [-13.56, 2.25, 16.57], [-3.03, 4.67, 16.72], [-2.24, 7.68, 17.5], [-2.9, -0.72, 17.43], [-3.92, 7.83, 17.43], [-9.37, 2.48, 28.86], [-9.37, -0.02, 27.94], [-8.16, 1.23, 25.95], [-10.57, 1.23, 24.98], [-9.33, 0.0, 23.03], [-9.36, 2.49, 22.02], [-8.25, 3.86, 20.0], [-10.75, 3.63, 19.31], [-2.15, 4.99, 28.86], [-2.14, 2.49, 27.94], [-0.94, 3.73, 25.95], [-3.35, 3.73, 24.98], [-2.15, 2.49, 23.01], [-2.15, 4.98, 22.07], [-0.95, 6.2, 20.12], [-3.36, 6.41, 19.31], [-14.18, 2.48, 28.86], [-14.18, -0.02, 27.94], [-12.98, 1.23, 25.95], [-0.94, 6.23, 24.98], [-14.18, -0.06, 23.02], [-14.19, 2.45, 22.1], [-13.14, 3.73, 20.14], [-1.06, 8.68, 19.19], [-11.78, 4.99, 28.86], [-11.77, 2.49, 27.94], [-10.57, 3.73, 25.95], [-12.98, 3.73, 24.98], [-11.76, 2.47, 23.02], [-11.8, 4.96, 22.08], [-10.6, 6.2, 20.13], [-12.92, -3.82, 19.07], [-9.37, -2.52, 28.86], [-9.37, 4.99, 27.94], [-8.16, 6.23, 25.95], [-10.57, 6.23, 24.98], [-9.38, 4.97, 23.02], [-9.38, -2.51, 22.08], [-8.16, -1.12, 20.19], [-10.49, -1.34, 19.2], [-6.96, 4.99, 28.86], [-6.96, 2.49, 27.94], [-5.75, 3.73, 25.95], [-8.16, 3.73, 24.98], [-6.95, 2.49, 22.99], [-6.98, 4.98, 22.07], [-5.78, 6.18, 20.11], [-8.2, 6.45, 19.3], [-4.55, 7.49, 28.86], [-4.55, 4.99, 27.94], [-3.35, 6.23, 25.95], [-5.75, 6.23, 24.98], [-4.56, 4.96, 23.01], [-4.56, 7.49, 22.06], [-3.41, -1.13, 20.17], [-5.79, -1.37, 19.16], [-2.15, -0.02, 28.86], [-2.14, 7.49, 27.94], [-0.94, 8.73, 25.95], [-3.35, 8.73, 24.98], [-2.16, 7.48, 23.03], [-2.13, 0.0, 22.06], [-0.94, 1.16, 20.02], [-3.36, 1.33, 18.8], [-14.18, -2.52, 28.86], [-14.18, 4.99, 27.94], [-12.98, -3.78, 25.95], [-0.94, 1.23, 24.98], [-14.19, 4.96, 23.04], [-14.19, -2.57, 22.06], [-12.88, -1.3, 20.13], [-0.8, 3.67, 19.27], [-11.78, -0.02, 28.86], [-11.77, -2.52, 27.94], [-10.57, -1.28, 25.95], [-12.98, -1.28, 24.98], [-11.78, -2.54, 23.04], [-11.74, -0.04, 22.07], [-10.56, 1.13, 20.04], [-13.03, 1.2, 19.17], [-6.96, -0.02, 28.86], [-6.96, 7.49, 27.94], [-5.75, -1.28, 25.95], [-8.16, -1.28, 24.98], [-6.97, 7.48, 23.02], [-6.91, 0.01, 22.07], [-5.76, 1.12, 19.97], [-8.14, 1.36, 18.79], [-4.55, 2.48, 28.86], [-4.55, -0.02, 27.94], [-3.35, 1.23, 25.95], [-5.75, 1.23, 24.98], [-4.53, 0.01, 23.04], [-4.55, 2.48, 22.0], [-3.29, 3.81, 20.0], [-5.77, 3.66, 19.27]], "largest_force_eV_per_A": 0.051}, "notes_on_the_results": {"warnings": ["Alone, the slab of NbAs has rearranged, moving an atom of Nb by 2.1 Å. Its bare levels are that slab's, and the work is measured against it.", "The new slab is one more start, and not a search of the face's reconstructions, and the second joined cell is one more placing. A lower joined cell would have a higher work, and could have another line-up and dipole. The comparison with measurements had each search's own bare slabs and joined cell, so it doesn't test a work that is found this way."]}, "run_times": ["structure search with the learned potential PET-MAD and D3 (271 atoms): 701 s on 16 vCPUs (AMD EPYC).", "r²SCAN+rVV10 relaxation of a slab in our DFT code, 3 runs (96 to 271 atoms): 171 to 768 s each on 16 vCPUs (AMD EPYC, Intel Xeon).", "r²SCAN+rVV10 single point of a slab in our DFT code, 3 runs (96 to 271 atoms): 96 to 345 s each on 16 vCPUs (AMD EPYC).", "r²SCAN+rVV10 single point of a slab in our DFT code, 2 runs (271 atoms): 197 to 430 s each on 16 vCPUs (AMD EPYC, Intel Xeon).", "r²SCAN+rVV10 single point of a slab in our DFT code, 3 runs (96 to 175 atoms): 79 to 382 s each on 8 vCPUs (AMD EPYC).", "r²SCAN+rVV10 relaxation of a slab in our DFT code, 2 runs (96 to 271 atoms): 210 to 892 s each on 16 vCPUs (AMD EPYC, Intel Xeon).", "search of a film's placings with the learned potential PET-MAD and D3 (271 atoms): 142 s on 16 vCPUs (Intel Xeon)."]}